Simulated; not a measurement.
{"material": "amorphous Nb₀.₇B₀.₃O₂.₂ on Si", "family": "amorphous insulators on silicon, germanium and other cubic channels", "design": {"channel": "Si", "host": "Nb", "guest": "B", "share": 0.3, "nitrogen": 0}, "what": "one cell of amorphous Nb₀.₇B₀.₃O₂.₂", "formula": "Nb24B10O75", "method": "Quenched from the melt with the learned potential PET-MAD, which also gave the vibrations, and relaxed with its cell in r²SCAN (our DFT code). The gap with vibrations is from one snapshot, so its difference from the gap at rest is noisy. A gap is at Γ. It passes over one filled level for every 20 anions, and up to as many empty ones that are spread over fewer than ten atoms. The number of empty levels that are passed over is 0 in r²SCAN, 0 in HSE06, and in dielectric-dependent PBE0 0 at rest and 1 in the snapshot. So those four gaps may not all end on the same level. With no empty level passed over in each, and the same filled ones, the gaps would be 3.55, 4.59, 5.74 and 5.36 eV. Our DFT code is version 0.2.0, and VASP is version 6.6.1, in our patched build r10. PET-MAD gives forces in two ways, as the gradient of its energy and by a quicker direct prediction, which needn't agree with it. This cell was quenched with the gradient, and the glasses in the method's own check against measurements with the direct forces. The optical permittivity is from r²SCAN in VASP.", "check_against_measurements": {"summary": "This method failed its check, against internal photoemission from one group on 12 channels and photoemission from seven groups on silicon. Between channels, a change in the insulator's conduction edge over the channel's valence edge was 0.68 eV off (root mean square), where 0.5 was allowed and predicting no change gives 0.70. A change of insulator was 0.69 eV off for electrons, against 0.64, and 0.87 for holes, against 0.92. Without silica, both were about twice as far off as predicting no change. Against internal photoemission, the conduction edges of insulators other than silica lay 0.5 eV too low on silicon, on average, and 0.5 eV too high on germanium. Barriers for holes were 0.7 eV too high on average, and Al₂O₃'s and HfO₂'s on silicon 0.9 to 2.3 eV too high. Nine of the alloy channels weren't compared, SiGe among them. The channel's gap, which the barrier for electrons subtracts, is unchecked, as are the density, the permittivity and the bonds.", "properties": {}}, "caveats": ["By our own rule, a cell is partly crystallised if its cations' strongest Bragg peak is over half a perfect crystal's. Glassy ones have 0.15 to 0.4 of it, and some lie between.", "The hybrid's gaps of these glasses can miss those of real films by about 2 eV either way. Silica's is 9.9 eV against a measured 8.9 (Afanas'ev and Stesmans, 2000)."], "quench_ps": 13.8, "partly_crystallised": false, "density_g_cm3": 3.312, "optical_permittivity_zz": 3.421, "gap_ev": {"r2scan": 3.551, "hse06": 4.588, "dielectric_dependent_pbe0": 5.743, "dielectric_dependent_pbe0_with_vibrations": 5.511}, "cations": {"B": {"anions_around": 3.0, "median_bond_angstrom": 1.364}, "Nb": {"anions_around": 5.208, "median_bond_angstrom": 1.92}}, "largest_force_left_ev_angstrom": 0.052, "structure_from_learned_potential": {"lattice_angstrom": [[12.145, 0.0, 0.0], [0.0, 12.145, 0.0], [0.0, 0.0, 12.145]], "sites_fractional": [["Nb", 0.5129, 0.5716, 0.4032], ["O", 0.3703, 0.9513, 0.3761], ["O", 0.9628, 0.2361, 0.4452], ["Nb", 0.0923, 0.047, 0.135], ["Nb", 0.291, 0.0242, 0.5049], ["O", 0.1481, 0.6301, 0.966], ["O", 0.5445, 0.341, 0.8701], ["Nb", 0.4158, 0.3048, 0.5364], ["Nb", 0.4802, 0.0024, 0.8725], ["O", 0.864, 0.2871, 0.0779], ["B", 0.1662, 0.3713, 0.5979], ["O", 0.2247, 0.9592, 0.1657], ["O", 0.6258, 0.7003, 0.3655], ["Nb", 0.8798, 0.1434, 0.5422], ["Nb", 0.7167, 0.0372, 0.7994], ["B", 0.0461, 0.2905, 0.212], ["O", 0.772, 0.0379, 0.6212], ["O", 0.0308, 0.8307, 0.8569], ["Nb", 0.3983, 0.6161, 0.1207], ["O", 0.6134, 0.6743, 0.8551], ["O", 0.6472, 0.9935, 0.9226], ["O", 0.9745, 0.369, 0.784], ["O", 0.7589, 0.4111, 0.8162], ["Nb", 0.0136, 0.9814, 0.8388], ["O", 0.386, 0.3134, 0.103], ["O", 0.6207, 0.2784, 0.0728], ["B", 0.9992, 0.9362, 0.5687], ["O", 0.2764, 0.3503, 0.5911], ["O", 0.6832, 0.6489, 0.5869], ["O", 0.2172, 0.6819, 0.7104], ["O", 0.6953, 0.7344, 0.0771], ["O", 0.9844, 0.3508, 0.2873], ["O", 0.3344, 0.0399, 0.8313], ["O", 0.5254, 0.5654, 0.0469], ["Nb", 0.2919, 0.8697, 0.2733], ["O", 0.6989, 0.8764, 0.5298], ["O", 0.8443, 0.8365, 0.3625], ["O", 0.7097, 0.373, 0.5908], ["O", 0.464, 0.5563, 0.2641], ["Nb", 0.11, 0.5016, 0.0516], ["O", 0.1835, 0.4011, 0.9522], ["O", 0.2506, 0.0551, 0.6569], ["O", 0.1923, 0.1458, 0.0585], ["O", 0.8652, 0.5267, 0.6662], ["Nb", 0.0028, 0.8447, 0.357], ["O", 0.1185, 0.4577, 0.5437], ["O", 0.7313, 0.3212, 0.2833], ["O", 0.9505, 0.0115, 0.4959], ["O", 0.0036, 0.7011, 0.3051], ["B", 0.0555, 0.6022, 0.2896], ["O", 0.5494, 0.0321, 0.7438], ["O", 0.7523, 0.1898, 0.4697], ["B", 0.0015, 0.2993, 0.7044], ["O", 0.1722, 0.8185, 0.3437], ["O", 0.1164, 0.3456, 0.1413], ["Nb", 0.6769, 0.3217, 0.427], ["O", 0.296, 0.859, 0.5623], ["O", 0.6561, 0.4869, 0.426], ["O", 0.3658, 0.163, 0.49], ["O", 0.0145, 0.6119, 0.7944], ["O", 0.2528, 0.8119, 0.8821], ["O", 0.6968, 0.1941, 0.7741], ["Nb", 0.648, 0.3404, 0.7479], ["O", 0.4285, 0.68, 0.4732], ["O", 0.8071, 0.602, 0.9029], ["O", 0.029, 0.8413, 0.5169], ["O", 0.5374, 0.2768, 0.4187], ["O", 0.3656, 0.7102, 0.0012], ["Nb", 0.4872, 0.2643, 0.9899], ["Nb", 0.6742, 0.6186, 0.0011], ["Nb", 0.7399, 0.7517, 0.4444], ["Nb", 0.747, 0.3499, 0.1285], ["O", 0.0247, 0.0055, 0.0063], ["O", 0.4411, 0.7001, 0.6867], ["B", 0.9427, 0.3323, 0.3899], ["Nb", 0.25, 0.2853, 0.0282], ["O", 0.2794, 0.5279, 0.1129], ["B", 0.3521, 0.7933, 0.9281], ["O", 0.7171, 0.8908, 0.7247], ["B", 0.7306, 0.9316, 0.6213], ["O", 0.4441, 0.8557, 0.9044], ["O", 0.8703, 0.0383, 0.843], ["O", 0.2183, 0.6234, 0.5], ["B", 0.2438, 0.0548, 0.7671], ["O", 0.3403, 0.2532, 0.9111], ["O", 0.8455, 0.6366, 0.4558], ["Nb", 0.9049, 0.5076, 0.8349], ["O", 0.7409, 0.4982, 0.0884], ["O", 0.0949, 0.5414, 0.3743], ["O", 0.8731, 0.4082, 0.4419], ["O", 0.9274, 0.2173, 0.6687], ["O", 0.0414, 0.1772, 0.2096], ["O", 0.5659, 0.4945, 0.714], ["O", 0.4864, 0.112, 0.9877], ["Nb", 0.132, 0.7103, 0.8365], ["O", 0.5055, 0.2864, 0.6504], ["O", 0.1679, 0.0404, 0.4376], ["O", 0.0054, 0.9577, 0.6776], ["Nb", 0.5807, 0.6401, 0.7129], ["Nb", 0.7956, 0.5129, 0.5384], ["B", 0.1461, 0.5428, 0.4741], ["O", 0.0173, 0.9505, 0.2461], ["O", 0.9784, 0.4849, 0.9777], ["O", 0.0611, 0.5656, 0.1849], ["O", 0.368, 0.7507, 0.2144], ["O", 0.1027, 0.2987, 0.6546], ["O", 0.1416, 0.0659, 0.8184], ["O", 0.4399, 0.4551, 0.4762], ["Nb", 0.315, 0.7143, 0.5863]]}, "structure_after_r2scan": {"lattice_angstrom": [[12.161, -0.149, 0.137], [-0.149, 12.278, 0.112], [0.137, 0.112, 11.882]], "sites_fractional": [["Nb", 0.5201, 0.563, 0.4053], ["O", 0.3806, 0.9518, 0.3579], ["O", 0.9687, 0.2401, 0.4521], ["Nb", 0.0909, 0.0571, 0.1273], ["Nb", 0.3001, 0.0118, 0.4952], ["O", 0.1335, 0.6491, 0.9787], ["O", 0.5509, 0.3364, 0.8827], ["Nb", 0.4214, 0.2925, 0.5311], ["Nb", 0.4704, 0.0111, 0.8789], ["O", 0.8384, 0.278, 0.0426], ["B", 0.1767, 0.3653, 0.6061], ["O", 0.227, 0.9849, 0.1532], ["O", 0.6297, 0.7016, 0.3723], ["Nb", 0.8848, 0.1415, 0.5497], ["Nb", 0.7101, 0.0468, 0.8077], ["B", 0.049, 0.2939, 0.2112], ["O", 0.7743, 0.0326, 0.6263], ["O", 0.0219, 0.8361, 0.8512], ["Nb", 0.3959, 0.6233, 0.115], ["O", 0.6117, 0.6541, 0.8393], ["O", 0.6336, 0.0183, 0.937], ["O", 0.9733, 0.3644, 0.796], ["O", 0.7542, 0.4179, 0.8079], ["Nb", 0.0049, 0.9878, 0.8381], ["O", 0.3613, 0.3149, 0.1054], ["O", 0.5976, 0.2757, 0.0974], ["B", 0.9967, 0.944, 0.5634], ["O", 0.2833, 0.3344, 0.5914], ["O", 0.6895, 0.6285, 0.5894], ["O", 0.1998, 0.6983, 0.6988], ["O", 0.6818, 0.7232, 0.0683], ["O", 0.9888, 0.3532, 0.2876], ["O", 0.3289, 0.0456, 0.828], ["O", 0.5164, 0.554, 0.047], ["Nb", 0.2947, 0.8836, 0.2526], ["O", 0.7203, 0.8572, 0.5531], ["O", 0.8503, 0.8349, 0.3621], ["O", 0.7045, 0.3844, 0.5875], ["O", 0.4541, 0.5879, 0.2724], ["Nb", 0.1079, 0.5137, 0.058], ["O", 0.1855, 0.4274, 0.9445], ["O", 0.248, 0.0331, 0.6497], ["O", 0.1684, 0.1625, 0.0293], ["O", 0.887, 0.5227, 0.6628], ["Nb", 0.0079, 0.8493, 0.3558], ["O", 0.1377, 0.4568, 0.5558], ["O", 0.7524, 0.3061, 0.2794], ["O", 0.9523, 0.0155, 0.485], ["O", 0.0102, 0.7032, 0.3172], ["B", 0.0596, 0.6056, 0.3033], ["O", 0.5468, 0.0358, 0.7475], ["O", 0.759, 0.1971, 0.4881], ["B", 0.0041, 0.2965, 0.7155], ["O", 0.1777, 0.8238, 0.3276], ["O", 0.116, 0.3519, 0.1356], ["Nb", 0.6878, 0.3214, 0.4223], ["O", 0.3236, 0.85, 0.5493], ["O", 0.6563, 0.4804, 0.4035], ["O", 0.3731, 0.1518, 0.4857], ["O", 0.0179, 0.61, 0.802], ["O", 0.2523, 0.8116, 0.8767], ["O", 0.6966, 0.2, 0.767], ["Nb", 0.6411, 0.3415, 0.749], ["O", 0.4709, 0.6477, 0.5302], ["O", 0.8081, 0.5994, 0.9009], ["O", 0.0326, 0.8495, 0.5182], ["O", 0.5502, 0.2685, 0.4153], ["O", 0.3696, 0.6944, 0.9746], ["Nb", 0.4734, 0.2653, 0.0034], ["Nb", 0.6671, 0.6076, 0.993], ["Nb", 0.7478, 0.7449, 0.4483], ["Nb", 0.7383, 0.3399, 0.1218], ["O", 0.0189, 0.003, 0.0044], ["O", 0.4213, 0.6985, 0.7226], ["B", 0.9452, 0.3325, 0.3925], ["Nb", 0.2375, 0.2999, 0.0095], ["O", 0.273, 0.5388, 0.1208], ["B", 0.3521, 0.789, 0.9188], ["O", 0.7138, 0.897, 0.7486], ["B", 0.7376, 0.9252, 0.6395], ["O", 0.4382, 0.8651, 0.9122], ["O", 0.8643, 0.0455, 0.8487], ["O", 0.2524, 0.6111, 0.4967], ["B", 0.2395, 0.049, 0.761], ["O", 0.3412, 0.2703, 0.9005], ["O", 0.8482, 0.6306, 0.4469], ["Nb", 0.9065, 0.5034, 0.8405], ["O", 0.7288, 0.4873, 0.0834], ["O", 0.1023, 0.5483, 0.3895], ["O", 0.872, 0.4045, 0.4416], ["O", 0.9326, 0.2141, 0.678], ["O", 0.0415, 0.1821, 0.2092], ["O", 0.5426, 0.4831, 0.7089], ["O", 0.4596, 0.1159, 0.0001], ["Nb", 0.1224, 0.7214, 0.838], ["O", 0.5084, 0.2775, 0.6489], ["O", 0.1792, 0.0273, 0.4246], ["O", 0.994, 0.9702, 0.6733], ["Nb", 0.5608, 0.6267, 0.6994], ["Nb", 0.8031, 0.5114, 0.5447], ["B", 0.1666, 0.5402, 0.4813], ["O", 0.0206, 0.9536, 0.2402], ["O", 0.9748, 0.4863, 0.9876], ["O", 0.0584, 0.5658, 0.1978], ["O", 0.3667, 0.7712, 0.1817], ["O", 0.1083, 0.298, 0.6686], ["O", 0.1369, 0.0672, 0.8115], ["O", 0.4409, 0.4374, 0.4563], ["Nb", 0.3237, 0.7099, 0.5988]]}, "run_times": ["r²SCAN and HSE06 on the channel's crystal in our DFT code (8 atoms): 26 s on 16 vCPUs (Intel Xeon).", "melt and quench of the insulator on the channel with PET-MAD, 10 runs (219 atoms): 747 to 1,270 s each on 16 vCPUs (AMD EPYC, Intel Xeon).", "r²SCAN relaxation of the stack in our DFT code, 10 runs (219 atoms): 192 to 514 s each on 16 vCPUs (Intel Xeon).", "melt, quench and vibrations of the glass with PET-MAD, on its energy's gradient, 6 runs (109 atoms): 3,939 to 4,280 s each on 4 vCPUs (AMD EPYC).", "r²SCAN relaxation of the glass in our DFT code, 6 runs (109 atoms): 266 to 887 s each on 16 vCPUs (AMD EPYC, Intel Xeon).", "levels of the glass in our DFT code, once with HSE06 and twice with dielectric-dependent PBE0, 6 runs (109 atoms): 284 to 439 s each on 16 vCPUs (AMD EPYC)."]}